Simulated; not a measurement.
{"formula": "Y3FeGa3Ge2", "space_group": "P-62m", "property": "magnetocrystalline anisotropy and orbital moments", "method": {"name": "r²SCAN with spin–orbit coupling, by second variation with a local stand-in for r²SCAN's exchange–correlation kernel in the spins' response", "program": "dft", "known_error": "On 20 ferromagnetic metals in our tests, given their measured structures and orders, it had the measured easy direction for 15 and the anisotropy constant within a factor of two for 10, but another order can reverse its sign."}, "notes": ["Orbital moments are means over a site's atoms, within atomic spheres, in second variation, and positive where parallel to the atom's spin.", "The finest k-mesh has 512 points, with 191 empty bands and a smearing of 0.05 eV.", "The anisotropy is for 0 K, and includes the dipolar energy. We haven't tested the orbital moments against measurements.", "The remaining notes are on the crystal's structure and ground state.", "r²SCAN puts the magnetic metals Cr, Fe and Co too low in energy beside many of their compounds, so one that has been made can seem unstable, most of all where that element is among its competing phases.", "r²SCAN can give a metal moments that are too large, or that the real one lacks, and can choose the wrong order."], "caution": "Some of these results are doubtful; see the notes after them.", "values": {"anisotropy_constant_MJ_per_m3": 0.099, "anisotropy_energy_meV_per_magnetic_atom": 0.11, "easy_axis": "c", "direction_is_clear_of_the_k_point_error": false, "orbital_moments_μB": {"spins along c": {"Y": -0.002, "Fe": 0.062}, "spins along a": {"Y": 0.0, "Fe": 0.047}}}, "structure": {"cell": {"a": 6.99, "c": 4.133}, "sites": [["Y", "3f", 0.4054, 0, 0], ["Fe", "1a", 0, 0, 0], ["Ga", "3g", 0.7743, 0, 0.5], ["Ge", "2d", "1/3", "2/3", 0.5]], "relaxed_in": "r²SCAN", "starting_structure": "a calculated one from the Alexandria database"}, "ground_state": {"method": "r²SCAN", "program": "dft", "energy_above_hull_meV_per_atom": 60, "magnetic_order": "antiferromagnetic"}, "notes_on_the_results": {"notes": ["In the calculated order, spins are opposed in all of the Fe–Fe pairs at 4.13 Å. The real crystal's pattern can be another.", "Spin–orbit coupling is added to the collinear state by second variation. In r²SCAN the spin moments within atomic spheres are Y ±0.04, Fe ±2.13 μB. Without spin–orbit coupling, and on a rough k-mesh, the gap is about 0.1 eV, though the ground state's bands touch or overlap between its points.", "The easy axis comes out as c. Spins at right angles to it, along a, cost 0.108 meV per magnetic atom more, so K = 0.099 MJ/m³, to within about 0.018 from the k-points and their smearing. In our tests on insulators semilocal functionals have missed by as much as this K, so which direction is easiest is in some doubt.", "In meV per magnetic atom, the energy along a less that along c is made of +0.120 from spin–orbit coupling in second variation and −0.012 from the dipolar fields of every atom's moment, an anion's too (without a sample's shape). Half the change in each element's spin–orbit energy is Y −0.086, Fe +0.206, Ga −0.012, Ge +0.006. That splits what two elements cause together equally between them, and would add up to the first part if second order were exact.", "The remaining notes are on the crystal's structure and ground state.", "Against the structure on which the magnetic orders were first compared, the lowest one's relaxation shifts atoms by up to 0.04 Å."]}, "run_times": {"this_property": ["r²SCAN single point with force-theorem magnetic anisotropy (18 atoms, 4×4×4 k-mesh, spin-polarised): 3.2 min on 4 vCPUs (AMD EPYC).", "r²SCAN single point with force-theorem magnetic anisotropy (18 atoms, 4×4×4 k-mesh, 8×8×8 k-mesh for the non-self-consistent bands, spin-polarised): 2.8 min on 16 vCPUs (AMD EPYC).", "pymatgen, Ewald sums of magnetic dipoles: 1 s on 4 vCPUs (AMD EPYC).", "Together these used 58 vCPU-minutes."]}}